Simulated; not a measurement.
{"formula": "CaY3Bi4", "space_group": "P2/c", "property": "plasma frequency and Fermi velocity", "method": {"name": "r²SCAN+rVV10", "program": "The DFT code and BoltzTraP2 26.3.1", "known_error": "In our tests on 28 metals, its plasma frequencies missed the measured ones by 13% in the median and were mostly too high, most of all in the magnets Fe and FeSn, at 1.7 and 2.6 times the measured."}, "notes": ["BoltzTraP2 interpolated the bands from 351 irreducible k-points. The sums over the Fermi surface are at 300 K, without spin–orbit coupling. The plasma frequency is Drude's, unscreened. All electrons are taken to have one mean free path λ, which isn't calculated. Correlations that make electrons heavier are left out."], "structure": {"cell": {"a": 7.776, "b": 8.96, "c": 7.73, "beta": 109.52}, "sites": [["Ca", "2e", 0, 0.1232, 0.25], ["Y", "2e", 0, 0.6263, 0.25], ["Y", "2f", 0.5, 0.3746, 0.25], ["Y", "2f", 0.5, 0.8761, 0.25], ["Bi", "4g", 0.2515, 0.3776, 0.5024], ["Bi", "4g", 0.2559, 0.1283, 0.9997]], "relaxed_in": "r²SCAN+rVV10", "starting_structure": "a calculated one from the Alexandria database"}, "values": {"plasma_frequency_eV": 2.73, "rms_fermi_velocity_1e5_m_per_s": 5.42, "resistivity_times_mean_free_path_1e-16_ohm_m2": 38.9, "lowest_plasma_frequency_eV": 2.38, "highest_plasma_frequency_eV": 2.98, "resistivity_times_mean_free_path_along_best_axis_1e-16_ohm_m2": 33.0, "resistivity_times_mean_free_path_along_worst_axis_1e-16_ohm_m2": 54.5}, "ground_state": {"method": "r²SCAN+rVV10", "program": "dft", "energy_above_hull_meV_per_atom": 31, "magnetic_order": "none"}, "notes_on_the_results": {"notes": ["The plasma frequency is 2.98 eV at 5° from the normal to the ab plane, 2.81 at 5° from a and 2.38 along b, with a root mean square of 2.73. On their own k-mesh, these sums have 0.31 states per eV and atom at the Fermi level.", "The resistivity times λ is 33.0 × 10⁻¹⁶ Ω m² along c, 35.2 normal to the bc plane and 54.5 along b, with a harmonic mean of 38.9."]}, "run_times": {"this_property": ["r²SCAN+rVV10 single point with band energies, 5 runs (16 atoms, 5×5×5 k-mesh): from 12 s (bands at 52 k-points) to 29 s (bands at 320 k-points) on 16 vCPUs (AMD EPYC), summing to 1.9 min.", "BoltzTraP2, band interpolation and Boltzmann transport, 3 runs (16 atoms, 8 bands): from 3 s (52 irreducible k-points) to 4 s (351 irreducible k-points) on 4 vCPUs (Intel Xeon), summing to 11 s.", "Together these used 32 vCPU-minutes."]}}